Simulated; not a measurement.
{"formula": "AlSb", "space_group": "F-43m", "property": "the gap and the moments in HISS, a hybrid with two range separations", "method": {"name": "a middle-range hybrid, starting from the crystal as relaxed in r²SCAN+rVV10", "program": "dft", "run_in": "HISS", "in_general": "HISS has exact exchange only at middle range (Lucero et al., 2012). Spin–orbit coupling and zero-point motion are left out. Allowing for those, in our tests it usually beat HSE06 in main-group semiconductors above 1.5 eV (tetrahedral ones mostly within 0.3), copper and silver halides, and wide-gap ionic crystals, though there it stays too narrow. Narrower gaps were too wide, and transition-metal oxides' by up to 3 eV. The DFT code gives the levels and the moments, and our own scripts find the band edges among them.", "caveats": ["The authors of HISS fitted its three parameters partly to the band gaps of a small set of solids, and this crystal may have been among them."]}, "notes": ["The DFT code calculated the crystal as relaxed in r²SCAN+rVV10, with no atom moved, in HISS, which has exact exchange only at middle range, on PBE: at most 36%, where two electrons are 0.8 Å apart, and none where they meet or are far apart."], "values": {"band_gap_by_HISS_in_eV": 1.97, "excess_of_the_least_direct_gap_over_the_band_gap_by_HISS_in_eV": 0.76}, "structure": {"cell": {"a": 6.159}, "sites": [["Al", "4a", 0, 0, 0], ["Sb", "4c", 0.25, 0.25, 0.25]], "relaxed_in": "r²SCAN+rVV10", "starting_structure": "a measured one from the Crystallography Open Database"}, "notes_on_the_results": {"notes": ["Band gap (HISS): 1.97 eV, indirect, from Γ to a point near k = (0.89, 0, 0). The least direct gap is 2.73 eV, at Γ. r²SCAN+rVV10's own gap is 1.44 eV, and its least direct gap is 2.09 eV. Here k is in the reciprocal axes of the conventional cell."]}, "run_times": {"this_calculation": ["HISS single point with band energies (2 atoms, 6×6×6 k-mesh, bands at 3 k-points): 9 s on 16 vCPUs (Intel Xeon)."]}}